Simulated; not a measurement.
{"formula": "RbLiMg(BH4)4", "space_group": "Aea2", "property": "band gap", "method": {"name": "HSE06, without phonons or spin–orbit coupling, but for the values that name the coupling", "program": "dft"}, "notes": ["Coordinates of k are in the reciprocal axes of the conventional cell."], "values": {"band_gap_eV": 7.77, "gap_type": "indirect", "valence_top_at": "Γ", "conduction_bottom_at": "zone-boundary point k = (0, 0, 1)", "least_direct_gap_eV": 7.85, "least_direct_gap_at": "zone-boundary point k = (0, 0, 1)", "band_gap_with_spin_orbit_eV": 7.77}, "structure": {"cell": {"a": 8.125, "b": 9.374, "c": 12.339}, "sites": [["Rb", "4a", 0, 0, -0.0001], ["Li", "4a", 0, 0, 0.3568], ["Mg", "4a", 0, 0, 0.6415], ["B", "8b", 0.1065, 0.1669, 0.5054], ["B", "8b", 0.2444, 0.4976, 0.2531], ["H", "8b", 0.019, 0.1971, 0.5837], ["H", "8b", 0.0249, 0.1888, 0.4244], ["H", "8b", 0.1309, 0.0822, 0.768], ["H", "8b", 0.137, 0.0679, 0.2258], ["H", "8b", 0.1481, 0.0411, 0.5084], ["H", "8b", 0.2148, 0.4099, 0.1817], ["H", "8b", 0.2281, 0.2402, 0.5085], ["H", "8b", 0.2347, 0.4293, 0.8354]], "relaxed_in": "r²SCAN", "starting_structure": "a calculated one from the Alexandria database"}, "ground_state": {"method": "r²SCAN", "program": "dft", "energy_above_hull_meV_per_atom": 0, "band_gap_eV": 6.96, "magnetic_order": "none"}, "notes_on_the_results": {"notes": ["Spin–orbit coupling doesn't change the gap in r²SCAN on this structure, and so is taken not to change HSE06's."], "on_the_method": {"known_error": "In our tests on 19 crystals other than halides to which it gave over 6 eV, HSE06 missed the measured gap, mostly an edge of absorption, by 0.65 eV on average, and was usually too narrow."}}, "run_times": {"this_property": ["HSE06 single point with band energies (46 atoms, 3×3×3 k-mesh, bands at 5 k-points): 14 s on 16 vCPUs (AMD EPYC).", "r²SCAN+SOC single point with band energies (46 atoms, 3×3×3 k-mesh, with a search for the band edges over many further k-points): 60 s on 16 vCPUs (Intel Xeon).", "Together these used 20 vCPU-minutes.", "Of these, the runs added for a study of the band edges with spin–orbit coupling (methods run: r²SCAN+SOC) used 16 vCPU-minutes.", "A calculation may also rest on runs that weren't added for it."]}}